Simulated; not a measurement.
{"formula": "V3InSb5", "space_group": "P6/mmm", "property": "plasma frequency and Fermi velocity", "method": {"name": "r²SCAN+rVV10", "program": "The DFT code and BoltzTraP2 26.3.1", "known_error": "In our tests on 28 metals, its plasma frequencies missed the measured ones by 13% in the median and were mostly too high, most of all in the magnets Fe and FeSn, at 1.7 and 2.6 times the measured."}, "notes": ["BoltzTraP2 interpolated the bands from 1099 irreducible k-points. The sums over the Fermi surface are at 300 K, without spin–orbit coupling, averaged over magnetic domains. The plasma frequency is Drude's, unscreened. All electrons are taken to have one mean free path λ, which isn't calculated. Correlations that make electrons heavier are left out.", "These are the figures of the magnetic order that is given, and can change much with that order.", "The remaining notes are on the crystal's structure and ground state.", "A non-collinear magnetic order, of which none was calculated, may be lower.", "r²SCAN+rVV10 can give a metal moments that are too large, or that the real one lacks, and can choose the wrong order."], "caution": "The crystal's structure or ground state is in some doubt; see the notes after the results.", "values": {"plasma_frequency_eV": 2.69, "rms_fermi_velocity_1e5_m_per_s": 3.52, "resistivity_times_mean_free_path_1e-16_ohm_m2": 25.6, "lowest_plasma_frequency_eV": 1.86, "highest_plasma_frequency_eV": 3.02, "resistivity_times_mean_free_path_along_best_axis_1e-16_ohm_m2": 21.0, "resistivity_times_mean_free_path_along_worst_axis_1e-16_ohm_m2": 45.5, "spin_polarisation_of_current_percent": -5}, "structure": {"cell": {"a": 5.415, "c": 8.583}, "sites": [["V", "3f", 0.5, 0, 0], ["In", "1b", 0, 0, 0.5], ["Sb", "1a", 0, 0, 0], ["Sb", "4h", "1/3", "2/3", 0.2686]], "relaxed_in": "r²SCAN+rVV10", "starting_structure": "a calculated one from the Open Quantum Materials Database"}, "ground_state": {"method": "r²SCAN+rVV10", "program": "dft", "energy_above_hull_meV_per_atom": 153, "magnetic_order": "ferrimagnetic", "kind_of_order_is_decided_in_this_method": false}, "notes_on_the_results": {"notes": ["The plasma frequency is 3.02 eV in the ab plane and 1.86 along c, with a root mean square of 2.69.", "The resistivity times λ is 21.0 × 10⁻¹⁶ Ω m² in the ab plane and 45.5 along c, with a harmonic mean of 25.6.", "The mean plasma frequency is 1.86 eV for the majority spin and 1.95 eV for the minority spin, which add in squares. In these sums the two spins have 0.32 and 0.22 states per eV and atom, with root-mean-square velocities of 3.14 and 4.02 × 10⁵ m/s. With one relaxation time, the current's spin polarisation is 5%, in favour of the minority spin.", "The remaining notes are on the crystal's structure and ground state.", "The magnetic order is undecided, since most of the net moment is that of V spins, alone or in chains or layers, on which the other spins' couplings largely cancel, and no order was obtained that differs only in that these alternate.", "In its magnetic order, a distortion strains the crystal by up to 0.4% and shifts atoms by up to 0.01 Å, which is averaged out in the structure that is given."]}, "run_times": {"this_property": ["r²SCAN+rVV10 single point with band energies, 8 runs (9 atoms, 500 k-points, spin-polarised): from 21 s (bands at 78 k-points) to 42 s (bands at 549 k-points) on 16 vCPUs, summing to 4.4 min.", "BoltzTraP2, band interpolation and Boltzmann transport, 4 runs (9 atoms, 11 bands): from 5 s (78 irreducible k-points) to 8 s (1,099 irreducible k-points) on 4 vCPUs (Intel Xeon), summing to 23 s.", "Together these used 72 vCPU-minutes."]}}